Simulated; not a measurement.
{"material": "amorphous SiO₂/largely crystalline HfO₂ with an oxide layer of 75% Pa and 25% In", "family": "dipole layers between amorphous silica and largely crystalline hafnia", "design": {"dopant": "In", "codopant": "Pa", "share": 75}, "added_cations_1e14_per_cm2": {"In": 1.81, "Pa": 5.44}, "method": "Learned potentials made this structure. NEP89 quenched the two films, and PET-MAD relaxed them, and then, with every mass set to 25 u, melted the middle of the stack at 5000 K, held it at 3200 K for 4.5 ps, cooled it to 1400 K in 9 ps and then to 100 K, and relaxed it. r²SCAN at 500 eV (PAW, Γ point, dipole correction) then relaxed it for up to 12 steps, towards 0.12 eV/Å. Atoms tagged 0 stayed where the potentials put them, and those tagged 2 moved as one body. The undoped stacks' and crystalline oxides' values were calculated beforehand in the DFT code, with the same PAW files. A threshold shift is the vacuum step of a blank, which is the same stack with a layer of HfO₂, less this stack's.", "check_against_measurements": "This method missed its check: for six elements, differences between mean shifts were 0.32 V off, where 0.25 was allowed and predicting no change gives 0.44. That supports a large change's direction, and not its size. The other quantities are unchecked. No measured shift was compared for In. No measured shift was compared for Pa.", "limits": "There is no silicon channel, gate metal or fixed charge, and the layer was put at the interface by hand. The potentials have no explicit long-range electrostatics. PET-MAD's energies favour large dipoles more than r²SCAN's do, so it probably exaggerates differences between layers. The slab's free faces can set its gap. The melt's height is fixed by an assumed volume for each oxide, which the added thickness mostly repeats.", "note": "This is one small glass. Its step scatters from glass to glass by 0.6 to 1.2 V, depending on the layer, so only the mean of many is a prediction. A state's shares are as the DFT code divides it among the atoms, and another division would give other shares.", "zero_of_the_shifts": "The blank only adds HfO₂ to HfO₂, which should shift nothing, yet its vacuum step lies 0.26 ± 0.05 V from that of the stack with no layer, for an unknown cause. So the zero of these shifts is unsure by about that much, and those from the blank were mostly more negative than the measured ones. This layer's mean shift is negative from the blank and positive from the stack with no layer, so the calculation doesn't show which way it moves a threshold.", "threshold_shift_of_all_cells_V": {"mean": -0.176, "standard_error": 0.06, "cells": 127, "mean_from_the_stack_with_no_layer": 0.085}, "r2SCAN": {"vacuum_step_hafnia_less_silica_eV": -1.591, "slab_gap_eV": 2.129, "highest_filled_state_shares": {"O": 0.96, "Si": 0.03, "Hf": 0.0, "In": 0.02, "Pa": 0.0}, "lowest_empty_state_shares": {"O": 0.11, "Si": 0.0, "Hf": 0.01, "In": 0.0, "Pa": 0.88}, "threshold_shift_V": -0.016, "largest_force_left_eV_per_angstrom": 0.062, "dopants": {"In": {"effective_coordination_number": 4.33, "oxygen_bond_angstrom": 2.076, "share_of_its_oxygens_on_Si": 0.67, "share_of_its_oxygens_on_Hf": 0.33}, "Pa": {"effective_coordination_number": 5.78, "oxygen_bond_angstrom": 2.207, "share_of_its_oxygens_on_Si": 0.33, "share_of_its_oxygens_on_Hf": 0.48}}, "Si_O_Si_bridges": 40, "oxygens_on_one_Si": 16, "O_O_bonds": 0}, "structure_from_the_learned_potentials": {"cell_angstrom": [10.5, 10.5, 29.0], "elements": "O O O Si O Si O Si O O O Si Si O Si O Si O O Si O O O Si Si O O O Si Si O Si O Si O Si O Si O Si O O Si O Si O O O O Si O O O O O O O O O O Si O Si O Si O O O O O Si O Hf Hf O Hf O O O O O O Hf O Hf Hf O Hf O Hf O O O O O Hf Hf Hf O O Hf O Hf O O O O Hf Hf O O O Hf O O O Hf O O Hf O O O Hf O O O O O O Hf O Hf O O O Hf O O Hf O O Hf O In O In O O O O Pa O Pa Pa Pa O O O O O O O O O O O Pa O Pa", "tags": "11101001101000111110100100000011100101010110010010110101001111001000111022211212212212111122111211121212112121212212112221222121211121221212122111111111111111111111111111", "positions_angstrom": [[2.693, 5.887, 9.744], [3.345, 0.819, 11.952], [4.556, 0.482, 9.613], [3.048, 6.274, 8.256], [5.874, 5.948, 9.765], [3.704, 4.766, 5.791], [3.866, 1.414, 7.302], [5.979, 9.004, 11.184], [0.75, 10.114, 12.274], [5.513, 8.206, 5.176], [5.947, 3.85, 11.362], [8.765, 9.824, 6.109], [5.03, 0.634, 8.118], [2.208, 0.648, 5.352], [3.566, 10.317, 10.697], [5.784, 5.767, 13.744], [5.656, 7.258, 8.814], [7.329, 2.877, 15.268], [8.319, 1.506, 9.683], [8.962, 6.721, 6.3], [1.622, 4.098, 20.414], [8.94, 5.704, 7.58], [10.147, 10.12, 5.265], [2.194, 5.556, 16.757], [7.987, 1.631, 8.096], [7.657, 6.452, 5.33], [0.04, 3.918, 8.737], [5.44, 9.821, 7.227], [5.764, 9.775, 5.62], [8.961, 4.293, 8.376], [4.363, 9.05, 11.34], [6.976, 6.699, 13.118], [0.945, 1.459, 8.934], [3.611, 1.467, 5.701], [2.461, 5.691, 5.188], [10.437, 4.283, 15.182], [8.666, 0.412, 7.299], [7.828, 0.975, 11.124], [1.766, 6.825, 7.435], [1.046, 10.338, 8.914], [6.324, 6.992, 7.374], [8.021, 4.416, 9.687], [2.096, 4.997, 10.963], [6.371, 1.542, 8.168], [6.106, 6.777, 5.768], [8.972, 10.497, 11.691], [8.414, 3.063, 7.446], [5.112, 5.533, 5.365], [2.319, 9.86, 9.804], [1.471, 6.856, 5.826], [6.322, 8.449, 9.688], [10.34, 9.615, 9.704], [4.819, 0.511, 5.024], [9.33, 6.978, 18.621], [8.879, 8.308, 6.705], [3.063, 5.155, 12.227], [3.632, 4.993, 7.412], [3.628, 3.132, 5.379], [10.369, 2.691, 15.568], [10.466, 2.361, 11.21], [10.128, 9.379, 11.305], [7.602, 5.711, 11.921], [1.202, 9.896, 5.771], [1.726, 8.403, 5.291], [6.846, 4.99, 10.618], [1.096, 9.805, 7.375], [4.09, 7.516, 8.455], [7.354, 10.024, 5.292], [7.846, 2.172, 12.236], [2.115, 3.46, 10.335], [0.731, 2.826, 9.809], [10.402, 6.494, 5.558], [4.138, 9.444, 23.542], [9.395, 9.439, 23.554], [5.285, 0.691, 23.976], [0.398, 8.303, 18.547], [4.144, 3.822, 19.38], [0.359, 2.439, 22.157], [8.673, 0.409, 14.264], [5.611, 5.943, 22.156], [5.281, 4.194, 23.971], [3.787, 5.311, 16.37], [4.134, 5.941, 23.541], [8.141, 2.44, 21.971], [3.636, 0.159, 17.507], [1.476, 0.691, 22.439], [6.671, 4.256, 20.345], [1.463, 8.564, 15.389], [0.006, 2.624, 18.246], [8.141, 5.803, 19.872], [0.362, 9.441, 22.158], [8.136, 5.943, 21.97], [5.462, 0.682, 16.691], [7.467, 8.947, 17.7], [4.045, 1.288, 19.147], [1.471, 7.69, 22.435], [5.289, 5.135, 17.857], [2.408, 2.643, 19.142], [9.999, 8.41, 16.505], [2.845, 0.696, 23.914], [0.439, 1.026, 16.806], [0.038, 7.686, 23.969], [5.838, 2.458, 19.636], [5.281, 7.692, 23.972], [8.072, 2.274, 19.176], [6.624, 0.569, 20.275], [8.099, 0.692, 23.932], [4.788, 8.174, 15.946], [4.136, 2.441, 23.543], [1.187, 1.346, 20.156], [2.884, 5.938, 21.952], [6.489, 8.875, 15.175], [1.472, 4.189, 22.436], [2.89, 9.452, 21.954], [1.709, 7.101, 17.006], [5.616, 9.444, 22.162], [9.867, 2.511, 20.174], [7.149, 7.648, 20.31], [2.841, 4.192, 23.91], [9.393, 2.437, 23.553], [0.356, 5.938, 22.153], [4.222, 8.806, 17.682], [8.096, 7.692, 23.927], [6.726, 4.192, 22.453], [0.038, 4.188, 23.971], [0.582, 5.391, 11.233], [2.888, 2.439, 21.953], [6.015, 6.662, 16.542], [2.842, 7.693, 23.904], [8.819, 1.058, 16.913], [7.74, 9.442, 19.661], [9.681, 9.641, 19.384], [9.39, 5.937, 23.552], [0.647, 7.477, 14.124], [8.095, 4.19, 23.927], [8.145, 9.449, 21.971], [2.727, 5.781, 19.855], [0.042, 0.688, 23.974], [1.525, 7.414, 20.021], [6.73, 0.692, 22.456], [4.419, 6.37, 19.068], [5.615, 2.442, 22.163], [6.726, 7.692, 22.454], [4.362, 3.4, 14.134], [10.127, 6.326, 12.734], [9.595, 7.947, 11.629], [3.635, 5.504, 14.072], [6.527, 0.033, 11.252], [6.089, 3.169, 17.766], [7.408, 5.333, 18.017], [9.926, 4.418, 13.684], [8.18, 7.309, 16.518], [2.327, 1.828, 17.163], [7.115, 0.423, 15.504], [10.359, 1.429, 13.102], [3.481, 1.331, 13.986], [8.148, 6.864, 14.228], [1.514, 9.84, 17.568], [5.648, 1.199, 13.813], [1.988, 4.782, 18.146], [9.396, 4.989, 16.253], [3.307, 7.469, 14.804], [9.509, 4.405, 20.079], [3.434, 10.015, 15.377], [1.75, 2.319, 13.618], [6.507, 8.061, 12.385], [1.458, 4.886, 15.45], [6.392, 3.35, 13.377], [0.83, 0.123, 15.044], [8.382, 3.203, 17.294]]}, "structure_after_r2SCAN": {"cell_angstrom": [10.5, 10.5, 29.0], "elements": "O O O Si O Si O Si O O O Si Si O Si O Si O O Si O O O Si Si O O O Si Si O Si O Si O Si O Si O Si O O Si O Si O O O O Si O O O O O O O O O O Si O Si O Si O O O O O Si O Hf Hf O Hf O O O O O O Hf O Hf Hf O Hf O Hf O O O O O Hf Hf Hf O O Hf O Hf O O O O Hf Hf O O O Hf O O O Hf O O Hf O O O Hf O O O O O O Hf O Hf O O O Hf O O Hf O O Hf O In O In O O O O Pa O Pa Pa Pa O O O O O O O O O O O Pa O Pa", "tags": "11101001101000111110100100000011100101010110010010110101001111001000111022211212212212111122111211121212112121212212112221222121211121221212122111111111111111111111111111", "positions_angstrom": [[2.7, 5.904, 9.75], [3.346, 0.801, 11.969], [4.53, 0.495, 9.607], [3.048, 6.274, 8.256], [5.874, 6.0, 9.768], [3.704, 4.766, 5.791], [3.866, 1.414, 7.302], [5.973, 9.057, 11.093], [0.7, 10.016, 12.25], [5.513, 8.206, 5.176], [5.974, 3.857, 11.297], [8.765, 9.824, 6.109], [5.03, 0.634, 8.118], [2.208, 0.648, 5.352], [3.54, 10.332, 10.689], [5.746, 5.807, 13.616], [5.653, 7.29, 8.788], [7.252, 2.966, 15.202], [8.363, 1.527, 9.668], [8.962, 6.721, 6.3], [1.402, 4.215, 20.198], [8.94, 5.704, 7.58], [10.147, 10.12, 5.265], [2.006, 5.614, 16.545], [7.987, 1.631, 8.096], [7.657, 6.452, 5.33], [0.04, 3.918, 8.737], [5.44, 9.821, 7.227], [5.764, 9.775, 5.62], [8.961, 4.293, 8.376], [4.364, 9.055, 11.28], [6.929, 6.763, 13.031], [0.905, 1.452, 8.876], [3.611, 1.467, 5.701], [2.461, 5.691, 5.188], [10.235, 4.34, 15.025], [8.666, 0.412, 7.299], [7.854, 0.996, 11.095], [1.766, 6.825, 7.435], [1.027, 10.34, 8.894], [6.324, 6.992, 7.374], [8.031, 4.43, 9.685], [2.084, 4.933, 10.881], [6.371, 1.542, 8.168], [6.106, 6.777, 5.768], [8.97, 10.489, 11.673], [8.414, 3.063, 7.446], [5.112, 5.533, 5.365], [2.279, 9.879, 9.818], [1.471, 6.856, 5.826], [6.336, 8.506, 9.611], [10.303, 9.615, 9.655], [4.819, 0.511, 5.024], [9.077, 7.142, 18.433], [8.879, 8.308, 6.705], [2.99, 5.028, 12.185], [3.632, 4.993, 7.412], [3.628, 3.132, 5.379], [10.174, 2.74, 15.378], [10.566, 2.289, 11.218], [10.08, 9.34, 11.237], [7.595, 5.727, 11.894], [1.202, 9.896, 5.771], [1.726, 8.403, 5.291], [6.847, 5.025, 10.568], [1.096, 9.805, 7.375], [4.09, 7.516, 8.455], [7.354, 10.024, 5.292], [7.926, 2.206, 12.186], [2.151, 3.426, 10.212], [0.731, 2.801, 9.772], [10.402, 6.494, 5.558], [3.96, 9.582, 23.319], [9.217, 9.577, 23.331], [5.107, 0.829, 23.753], [0.191, 8.424, 18.336], [3.966, 3.951, 19.166], [0.18, 2.577, 21.934], [8.474, 0.453, 14.198], [5.432, 6.081, 21.934], [5.103, 4.332, 23.748], [3.598, 5.285, 16.197], [3.956, 6.078, 23.318], [7.963, 2.577, 21.748], [3.38, 0.253, 17.327], [1.298, 0.829, 22.216], [6.468, 4.417, 20.117], [1.28, 8.603, 15.174], [-0.233, 2.744, 18.054], [7.909, 5.942, 19.679], [0.183, 9.579, 21.936], [7.958, 6.081, 21.747], [4.934, 0.949, 16.135], [7.272, 9.165, 17.439], [3.895, 1.415, 18.914], [1.293, 7.828, 22.212], [5.089, 5.233, 17.673], [2.24, 2.77, 18.945], [9.823, 8.409, 16.321], [2.667, 0.834, 23.691], [0.196, 1.115, 16.683], [-0.14, 7.823, 23.746], [5.653, 2.57, 19.458], [5.102, 7.829, 23.749], [7.889, 2.386, 19.057], [6.423, 0.674, 20.05], [7.921, 0.829, 23.709], [4.588, 8.309, 15.741], [3.957, 2.578, 23.321], [1.004, 1.473, 19.934], [2.706, 6.075, 21.729], [6.265, 9.016, 14.956], [1.294, 4.327, 22.214], [2.712, 9.59, 21.731], [1.576, 7.175, 16.798], [5.438, 9.582, 21.939], [9.697, 2.668, 19.998], [6.941, 7.795, 20.08], [2.663, 4.33, 23.687], [9.215, 2.575, 23.33], [0.178, 6.076, 21.93], [4.146, 8.987, 17.505], [7.917, 7.83, 23.704], [6.548, 4.33, 22.23], [-0.14, 4.326, 23.748], [0.548, 5.284, 11.118], [2.71, 2.577, 21.73], [5.789, 6.793, 16.374], [2.664, 7.831, 23.681], [8.581, 1.194, 16.807], [7.549, 9.578, 19.423], [9.496, 9.793, 19.137], [9.212, 6.075, 23.33], [0.524, 7.49, 13.911], [7.917, 4.328, 23.704], [7.967, 9.587, 21.748], [2.508, 5.91, 19.633], [-0.136, 0.826, 23.751], [1.312, 7.536, 19.8], [6.552, 0.83, 22.233], [4.189, 6.495, 18.83], [5.437, 2.579, 21.94], [6.547, 7.83, 22.231], [4.447, 3.456, 14.022], [10.077, 6.297, 12.532], [9.468, 7.916, 11.474], [3.634, 5.517, 13.961], [6.54, 0.075, 11.178], [5.952, 3.26, 17.591], [7.218, 5.471, 17.79], [9.658, 4.484, 13.549], [7.989, 7.355, 16.39], [2.07, 1.922, 17.015], [6.953, 0.487, 15.418], [10.364, 1.328, 13.093], [3.624, 1.401, 13.981], [8.035, 6.966, 14.196], [1.312, 9.931, 17.403], [5.747, 1.336, 13.622], [1.773, 4.866, 17.944], [9.239, 5.077, 16.124], [3.18, 7.457, 14.627], [9.288, 4.554, 19.758], [3.083, 9.978, 15.181], [1.765, 2.162, 13.728], [6.513, 8.106, 12.276], [1.249, 4.941, 15.262], [6.502, 3.452, 13.276], [0.457, 0.108, 14.944], [8.208, 3.361, 17.205]]}, "run_times": ["melt and quench of 2 cells with the learned potential PET-MAD, 64 runs (170 atoms): 4,447 to 6,312 s each on 4 vCPUs (AMD EPYC).", "r²SCAN relaxation, 128 runs (170 atoms): 335 to 3,341 s each on 16 vCPUs (AMD EPYC, Intel Xeon).", "HSE06 single point, 4 runs (170 atoms): 583 to 734 s each on 16 vCPUs (AMD EPYC)."]}